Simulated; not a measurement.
{"formula": "In2UBr2Cl4", "space_group": "C2/m", "property": "electric field gradients and quadrupole couplings", "method": {"name": "r²SCAN+U (U = 1 eV on uranium)", "program": "dft", "known_error": "In our tests on 74 crystals, none a known magnet or with a U, 83 quadrupole couplings lay typically 10% from the measured ones, but small ones can be far off, and in four salts with nearly degenerate d orbitals Fe's Mössbauer splittings were mostly 1.6 to 3 times too large."}, "notes": ["The gradients are for atoms at rest. Vzz is the tensor's principal value of largest size. A coupling is the size of eQVzz/h, for the isotope's tabulated quadrupole moment Q (Stone, IAEA, INDC(NDS)-0833, 2021).", "Spin–orbit coupling is left out, which can move the gradients at and beside In and U. In our tests it moved some heavy elements' by next to nothing, and Bi's in Bi₂Se₃ by over half.", "The gradients are those of the magnetic state, whose order, uneven filling of the orbitals or slight distortion can give a site a gradient or an asymmetry that the structure's symmetry forbids. Where it makes a site's atoms differ, the largest is given. An NQR line leaves out the hyperfine field of that order, which would split it.", "The remaining notes are on the crystal's structure and ground state.", "The ground state's moments on uranium are the spins alone, without the orbital moments that spin–orbit coupling brings. The real moments on uranium, and their order, may be quite different, or they may vanish.", "In our tests on UO₂, CeO₂ and CeF₃, the gap in r²SCAN+U was about 1 to 3 eV too narrow (against the measured gaps in Chen and Kaltsoyannis, J. Phys. Chem. C 126, 11426, 2022; Lukens et al., Chemical Science, 2023; and Itoh et al., Journal of Luminescence, 2009).", "r²SCAN+U can choose the wrong magnetic order, or give one to a crystal that really has none."], "caution": "Some of these results are doubtful; see the notes after them.", "structure": {"cell": {"a": 12.887, "b": 7.217, "c": 6.783, "beta": 95.12}, "sites": [["In", "4i", 0.2991, 0, 0.7522], ["U", "2a", 0, 0, 0], ["Br", "4i", 0.1385, 0, 0.3405], ["Cl", "8j", 0.1201, 0.2507, 0.8525]], "relaxed_in": "r²SCAN+U (U = 1 eV on uranium)", "starting_structure": "a calculated one from the Alexandria database"}, "values": {"sites": {"In": {"Vzz_1e21_V_per_m2": -1.56, "asymmetry": 0.72, "isotope": "115In", "quadrupole_coupling_size_MHz": 29.1, "highest_NQR_line_MHz": 4.64}, "U": {"Vzz_1e21_V_per_m2": null}, "Br": {"Vzz_1e21_V_per_m2": 12.2, "asymmetry": 0.67, "isotope": "79Br", "quadrupole_coupling_size_MHz": 90.8, "highest_NQR_line_MHz": 48.6}, "Cl": {"Vzz_1e21_V_per_m2": -2.9, "asymmetry": 0.47, "Vzz_axis": "at 86° to its shortest bond (to U)", "isotope": "35Cl", "quadrupole_coupling_size_MHz": 5.73, "highest_NQR_line_MHz": 2.97}}}, "ground_state": {"method": "r²SCAN+U", "program": "dft", "energy_above_hull_meV_per_atom": 79, "magnetic_order": "ferromagnetic", "kind_of_order_is_decided_in_this_method": false}, "notes_on_the_results": {"notes": ["In 10²¹ V/m², Vzz comes out as +11.1 (asymmetry 0.88) at U. That isn't given as a value, since the f shell may be partly filled, and this calculation can't be relied on for which of its orbitals are filled.", "By Löwdin's projections, Cl's p orbital along the axis of Vzz holds 1.83 electrons, and the two across it 1.76 each on average. These counts move charge from anions to cations, so they compare only between sites with like neighbours, and to about 0.03 electron. In our tests an imbalance of under 0.2 electron followed the gradient poorly.", "Where the asymmetry is near 1, Vzz's sign and axis say little.", "The remaining notes are on the crystal's structure and ground state.", "The magnetic order is undecided, since the lowest states are too close to rank with confidence.", "The electrons with a U may settle in several states, and this is the lowest that a search found in this cell."]}, "run_times": {"this_property": ["r²SCAN+U single point with electric field gradients (9 atoms, 144 k-points, spin-polarised): 41 s on 16 vCPUs (Intel Xeon).", "r²SCAN+U single point (9 atoms, 144 k-points, spin-polarised): 41 s on 16 vCPUs (Intel Xeon).", "Together these used 22 vCPU-minutes."]}}